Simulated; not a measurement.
{"formula": "ZnMoF5", "space_group": "P2_1/c", "property": "magnetic ground state among collinear orders", "method": {"name": "r²SCAN+U (U = 2.7 eV on Mo)", "program": "dft", "known_error": "On oxides and halides with a U in our tests, it told rightly whether a magnet has a net moment or is an antiferromagnet in 158 of 184, missed measured ordered moments by 0.3 μB on average, and gave an order to 10 of 11 that really have none. Its competing phases and elements may have used any of our builds. Put on one zero, their energies agreed within 0.13 meV per atom in nine of ten, but about one magnetic run in fifty ended in another state."}, "notes": ["The moments are spins alone, and a site's is that within a sphere whose radius is about 0.4 of its atom's shortest bond. That holds only a third to three quarters of a 4d or 5d ion's spin.", "A label such as F3 counts that element's sites, in the structure's order.", "The gap in r²SCAN+U may be too narrow, but a U on Mo or W can also open a gap in a crystal that is really a metal."], "caution": "Some of these results are doubtful; see the notes after them.", "structure": {"cell": {"a": 5.079, "b": 10.223, "c": 7.736, "beta": 108.08}, "sites": [["Zn", "4e", -0.0124, -0.0011, 0.2832], ["Mo", "4e", 0.4074, 0.2417, 0.1341], ["F", "4e", 0.0778, 0.118, 0.1111], ["F", "4e", 0.1572, 0.1026, 0.5149], ["F", "4e", 0.2439, 0.6428, 0.8222], ["F", "4e", 0.3641, 0.5838, 0.2507], ["F", "4e", 0.3768, 0.1751, 0.874]], "relaxed_in": "r²SCAN+U (U = 2.7 eV on Mo)", "starting_structure": "a calculated one from the Alexandria database"}, "values": {"magnetic_order": "ferromagnetic", "kind_of_order_is_decided_in_this_method": false, "net_moment_μB_per_formula_unit": 3.0, "magnetisation_T": 0.37, "site_moments_μB": {"Mo": 1.71, "F3": 0.03, "F4": 0.03, "F5": 0.04}, "list_of_orders": [{"order": "parallel spins", "energy_meV_per_magnetic_atom": 0}, {"order": "spins opposed in none of the Mo–Mo pairs at 3.87 Å, all at 5.08 Å, none at 5.40 Å and none at 5.86 Å", "energy_meV_per_magnetic_atom": 0.0}, {"order": "spins opposed in none of the Mo–Mo pairs at 3.87 Å, all at 5.08 Å, all at 5.40 Å and all at 5.86 Å", "energy_meV_per_magnetic_atom": 0.2}, {"order": "spins opposed in none of the Mo–Mo pairs at 3.87 Å, none at 5.08 Å, all at 5.40 Å and all at 5.86 Å", "energy_meV_per_magnetic_atom": 0.2}, {"order": "spins opposed in all of the Mo–Mo pairs at 3.87 Å, all at 5.08 Å, none at 5.40 Å and all at 5.86 Å", "energy_meV_per_magnetic_atom": 1.7}]}, "ground_state": {"method": "r²SCAN+U", "program": "dft", "energy_above_hull_meV_per_atom": 67}, "notes_on_the_results": {"notes": ["By their coarse meshes of k-points, the list's energies can be several meV off.", "The magnetic order is undecided, since the lowest states are too close to rank with confidence. One of them has opposed spins and no net moment, and the values are for another.", "This is the lowest state found from 21 collinear starts. The list's distances and energies, per Mo, are from rougher runs with fewer k-points, on the structure relaxed from parallel spins. The gap depends on the order: in r²SCAN+U and on the same k-points, another state, with opposed spins and no net moment, has a gap that is 0.12 eV wider. In the rougher runs, an opposed order at +1.9 meV per Mo has a gap in r²SCAN+U that is 0.20 eV wider than parallel spins'. The list leaves out further states, from +1.0 up."]}}